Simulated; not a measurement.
{"material": "amorphous LuPrO₃ on monolayer WS₂", "family": "amorphous insulators on monolayer channels", "design": {"channel": "WS2", "host": "Lu", "guest": "Pr", "share": 0.5, "nitrogen": 0}, "what": "one cell of amorphous LuPrO₃", "formula": "Lu19Pr19O57", "method": "Quenched from the melt with the learned potential PET-MAD, which also gave the vibrations, and relaxed with its cell in r²SCAN (our DFT code). The gap with vibrations is from one snapshot, so its difference from the gap at rest is noisy. A gap is at Γ. It passes over one filled level for every 20 anions, and up to as many empty ones that are spread over fewer than ten atoms. The optical permittivity is from r²SCAN in VASP.", "check_against_measurements": {"summary": "This method failed its check, against 20 barriers for holes by photoemission on MoS₂ and WS₂ of one or more layers. A change of insulator was 1.31 eV off (root mean square), where 0.5 was allowed and predicting no change gives 1.28. The values were 1.0 eV off, and the worst, one each of TiO₂ and ZnO, 2.5 eV. Three changes of channel on silica were 0.95 eV off, against 0.57. Six conduction edges by internal photoemission were from 0.4 eV too low to 1.4 eV too high. These figures are from before hydrogen was tethered to the anions in the melt. The channel's gap, which the barrier for electrons subtracts, is unchecked, as are the density, the permittivity and the bonds.", "properties": {}}, "known_limit": "Where our DFT code holds a lanthanide's 4f shell in the core, it uses pslibrary's PAW files with an added f projector. That projector was set by agreement with VASP, so a repeat in VASP isn't wholly independent.", "caveats": ["The learned potential treated Pr as La. DFT has Pr with its 4f shell in the core, so the edges leave out any 4f levels.", "By our own rule, a cell is partly crystallised if its cations' strongest Bragg peak is over half a perfect crystal's. Glassy ones have 0.15 to 0.4 of it, and some lie between.", "The hybrid's gaps of these glasses can miss those of real films by about 2 eV either way. Silica's is 9.9 eV against a measured 8.9 (Afanas'ev and Stesmans, 2000)."], "quench_ps": 13.8, "partly_crystallised": false, "density_g_cm3": 7.644, "optical_permittivity_zz": 3.931, "gap_ev": {"r2scan": 3.837, "hse06": 4.9, "dielectric_dependent_pbe0": 5.671, "dielectric_dependent_pbe0_with_vibrations": 5.401}, "cations": {"Lu": {"anions_around": 5.632, "median_bond_angstrom": 2.2}, "Pr": {"anions_around": 6.526, "median_bond_angstrom": 2.454}}, "largest_force_left_ev_angstrom": 0.056, "structure_from_learned_potential": {"lattice_angstrom": [[11.533, 0.0, 0.0], [0.0, 11.533, 0.0], [0.0, 0.0, 11.533]], "sites_fractional": [["O", 0.2222, 0.0272, 0.5788], ["Pr", 0.2294, 0.2042, 0.2077], ["Pr", 0.301, 0.544, 0.3404], ["O", 0.7403, 0.6808, 0.8858], ["Lu", 0.7828, 0.1783, 0.4945], ["Lu", 0.1364, 0.1479, 0.7056], ["O", 0.2596, 0.4159, 0.1939], ["O", 0.3687, 0.6196, 0.0245], ["O", 0.7082, 0.5408, 0.6411], ["O", 0.1823, 0.7445, 0.1627], ["Lu", 0.6614, 0.0558, 0.8311], ["O", 0.9318, 0.799, 0.2805], ["Pr", 0.6054, 0.6793, 0.3177], ["O", 0.5398, 0.4396, 0.1182], ["Pr", 0.1327, 0.6638, 0.9904], ["Lu", 0.0732, 0.895, 0.1899], ["Lu", 0.2882, 0.0285, 0.981], ["O", 0.3472, 0.5099, 0.6672], ["Lu", 0.363, 0.7863, 0.1245], ["O", 0.1585, 0.8827, 0.3594], ["Pr", 0.5308, 0.4368, 0.5985], ["Lu", 0.6712, 0.3649, 0.9848], ["O", 0.3544, 0.9751, 0.1511], ["O", 0.0663, 0.2972, 0.7965], ["O", 0.5499, 0.7941, 0.101], ["O", 0.4798, 0.0259, 0.8907], ["O", 0.2013, 0.6604, 0.4686], ["O", 0.4298, 0.201, 0.2998], ["Pr", 0.804, 0.8096, 0.0408], ["O", 0.6217, 0.2084, 0.926], ["Lu", 0.3799, 0.5723, 0.8313], ["O", 0.6114, 0.912, 0.7025], ["O", 0.9767, 0.0459, 0.3081], ["O", 0.5783, 0.7412, 0.5202], ["O", 0.8806, 0.3061, 0.3931], ["O", 0.1669, 0.1814, 0.3937], ["O", 0.8421, 0.9916, 0.1249], ["O", 0.4658, 0.2497, 0.6424], ["Pr", 0.1513, 0.8419, 0.7266], ["Pr", 0.43, 0.2295, 0.8372], ["Lu", 0.881, 0.2725, 0.7735], ["Lu", 0.08, 0.0185, 0.4575], ["O", 0.2706, 0.1084, 0.8154], ["O", 0.2329, 0.47, 0.901], ["O", 0.7081, 0.1339, 0.3167], ["Pr", 0.3239, 0.8299, 0.4625], ["O", 0.0441, 0.2995, 0.1807], ["Lu", 0.368, 0.4246, 0.0503], ["Pr", 0.8687, 0.9397, 0.6755], ["O", 0.0889, 0.6542, 0.7804], ["O", 0.9439, 0.402, 0.6259], ["O", 0.1216, 0.048, 0.0719], ["O", 0.401, 0.7148, 0.2976], ["O", 0.0362, 0.0067, 0.7881], ["O", 0.3335, 0.8197, 0.6646], ["Pr", 0.3532, 0.1691, 0.4983], ["Lu", 0.815, 0.467, 0.4997], ["O", 0.9177, 0.2033, 0.9575], ["O", 0.7438, 0.6458, 0.147], ["O", 0.6473, 0.8787, 0.3248], ["Lu", 0.4417, 0.8699, 0.8005], ["O", 0.511, 0.7006, 0.8181], ["O", 0.7973, 0.4085, 0.858], ["O", 0.6735, 0.3274, 0.501], ["Pr", 0.8778, 0.1931, 0.1897], ["Lu", 0.0421, 0.2944, 0.478], ["Pr", 0.0758, 0.3478, 0.9914], ["O", 0.7204, 0.515, 0.3457], ["Pr", 0.5269, 0.031, 0.2392], ["O", 0.4597, 0.9931, 0.4373], ["O", 0.0265, 0.862, 0.5592], ["O", 0.9883, 0.5313, 0.0195], ["Pr", 0.8796, 0.5823, 0.7903], ["O", 0.9579, 0.5591, 0.4092], ["Lu", 0.0347, 0.7286, 0.4266], ["O", 0.9801, 0.148, 0.5681], ["Pr", 0.8819, 0.5175, 0.2148], ["O", 0.0021, 0.8311, 0.0131], ["O", 0.7832, 0.9854, 0.4955], ["O", 0.834, 0.7474, 0.6752], ["O", 0.4955, 0.4397, 0.8856], ["Pr", 0.6054, 0.3473, 0.2981], ["Lu", 0.8201, 0.9466, 0.3117], ["Pr", 0.5866, 0.6267, 0.01], ["Lu", 0.9648, 0.0243, 0.9601], ["O", 0.7657, 0.143, 0.6969], ["Lu", 0.6095, 0.9187, 0.5098], ["O", 0.3194, 0.2402, 0.0206], ["O", 0.2893, 0.8487, 0.9207], ["O", 0.8023, 0.9548, 0.8828], ["O", 0.7643, 0.3567, 0.1451], ["Lu", 0.6555, 0.7124, 0.6934], ["O", 0.4747, 0.4756, 0.4045], ["Pr", 0.1543, 0.4638, 0.6951], ["O", 0.1957, 0.297, 0.5929]]}, "structure_after_r2scan": {"lattice_angstrom": [[11.551, 0.009, 0.27], [0.009, 11.58, -0.122], [0.27, -0.122, 11.236]], "sites_fractional": [["O", 0.2285, 0.0776, 0.5713], ["Pr", 0.2406, 0.1466, 0.1949], ["Pr", 0.3215, 0.5545, 0.4453], ["O", 0.7448, 0.699, 0.8699], ["Lu", 0.8083, 0.1751, 0.4924], ["Lu", 0.1309, 0.1205, 0.725], ["O", 0.2476, 0.4675, 0.2699], ["O", 0.3767, 0.6095, 0.0332], ["O", 0.7153, 0.5334, 0.6545], ["O", 0.1899, 0.7589, 0.1468], ["Lu", 0.6489, 0.0467, 0.833], ["O", 0.9331, 0.8024, 0.3096], ["Pr", 0.6112, 0.6817, 0.3064], ["O", 0.5454, 0.4483, 0.1367], ["Pr", 0.126, 0.6544, 0.9818], ["Lu", 0.0633, 0.8803, 0.1866], ["Lu", 0.275, 0.9719, 0.9606], ["O", 0.3484, 0.5282, 0.6588], ["Lu", 0.3741, 0.7711, 0.1371], ["O", 0.1699, 0.969, 0.3147], ["Pr", 0.5496, 0.4122, 0.6373], ["Lu", 0.654, 0.3407, 0.9992], ["O", 0.3652, 0.9679, 0.1254], ["O", 0.0803, 0.2922, 0.7735], ["O", 0.5596, 0.7798, 0.0918], ["O", 0.449, 0.007, 0.8663], ["O", 0.1732, 0.6954, 0.5057], ["O", 0.4327, 0.2065, 0.2764], ["Pr", 0.7839, 0.816, 0.0398], ["O", 0.595, 0.1751, 0.9685], ["Lu", 0.38, 0.5527, 0.8377], ["O", 0.619, 0.9018, 0.7011], ["O", 0.9313, 0.0847, 0.3577], ["O", 0.5983, 0.7373, 0.5088], ["O", 0.9022, 0.3172, 0.3863], ["O", 0.173, 0.2077, 0.3753], ["O", 0.8655, 0.987, 0.1371], ["O", 0.431, 0.2521, 0.6714], ["Pr", 0.1567, 0.8024, 0.6944], ["Pr", 0.4115, 0.2186, 0.8705], ["Lu", 0.8863, 0.265, 0.771], ["Lu", 0.0792, 0.0648, 0.4573], ["O", 0.233, 0.1283, 0.8762], ["O", 0.2195, 0.4775, 0.891], ["O", 0.7018, 0.1443, 0.3091], ["Pr", 0.2981, 0.8723, 0.43], ["O", 0.0634, 0.2939, 0.18], ["Lu", 0.3622, 0.4444, 0.1238], ["Pr", 0.8738, 0.9451, 0.6698], ["O", 0.0695, 0.6408, 0.7763], ["O", 0.9326, 0.4236, 0.6577], ["O", 0.1183, 0.0222, 0.0712], ["O", 0.4025, 0.72, 0.3145], ["O", 0.0526, 0.9641, 0.7904], ["O", 0.3488, 0.8457, 0.6229], ["Pr", 0.3478, 0.2265, 0.4813], ["Lu", 0.8279, 0.4604, 0.5024], ["O", 0.9398, 0.1888, 0.9466], ["O", 0.7474, 0.6385, 0.1305], ["O", 0.6488, 0.8815, 0.3098], ["Lu", 0.445, 0.8443, 0.7708], ["O", 0.5173, 0.6783, 0.8009], ["O", 0.7804, 0.3912, 0.8737], ["O", 0.6939, 0.321, 0.5153], ["Pr", 0.8872, 0.1937, 0.1903], ["Lu", 0.0918, 0.3769, 0.3557], ["Pr", 0.1064, 0.3264, 0.9786], ["O", 0.7198, 0.5181, 0.355], ["Pr", 0.5375, 0.0393, 0.2284], ["O", 0.4541, 0.002, 0.4171], ["O", 0.0436, 0.8943, 0.5427], ["O", 0.9886, 0.5096, 0.0101], ["Pr", 0.8774, 0.5586, 0.8112], ["O", 0.9744, 0.5435, 0.3912], ["Lu", 0.991, 0.7209, 0.4651], ["O", 0.9655, 0.1349, 0.6139], ["Pr", 0.8742, 0.5101, 0.2002], ["O", 0.9861, 0.8087, 0.0149], ["O", 0.7606, 0.9897, 0.5054], ["O", 0.862, 0.7393, 0.6137], ["O", 0.5048, 0.4225, 0.8791], ["Pr", 0.6162, 0.339, 0.3156], ["Lu", 0.8187, 0.9461, 0.3236], ["Pr", 0.5939, 0.611, 0.9889], ["Lu", 0.9672, 0.0081, 0.9593], ["O", 0.751, 0.1455, 0.7144], ["Lu", 0.591, 0.9179, 0.5065], ["O", 0.3015, 0.2896, 0.0479], ["O", 0.2784, 0.8041, 0.8752], ["O", 0.7982, 0.9578, 0.884], ["O", 0.7652, 0.3457, 0.1472], ["Lu", 0.6798, 0.7084, 0.6769], ["O", 0.4682, 0.4113, 0.4501], ["Pr", 0.1421, 0.4611, 0.6878], ["O", 0.205, 0.396, 0.5045]]}, "run_times": ["r²SCAN and HSE06 on the channel in our DFT code, 2 runs (3 to 12 atoms): 22 to 28 s each on 16 vCPUs (AMD EPYC, Intel Xeon).", "melt, quench and vibrations of the glass with PET-MAD, 6 runs (95 atoms): 1,451 to 1,990 s each on 4 vCPUs (AMD EPYC).", "r²SCAN relaxation of the glass in our DFT code, 6 runs (95 atoms): 149 to 1,392 s each on 16 vCPUs (AMD EPYC, Intel Xeon).", "levels of the glass in our DFT code, once with HSE06 and twice with dielectric-dependent PBE0, 6 runs (95 atoms): 384 to 648 s each on 16 vCPUs (AMD EPYC).", "melt and quench of the film with PET-MAD, 16 runs (117 atoms): 1,520 to 2,003 s each on 4 vCPUs (AMD EPYC).", "relaxation of the sheet on the film with PET-MAD and D3, 16 runs (153 atoms): 268 to 1,030 s each on 4 vCPUs (AMD EPYC, Intel Xeon).", "r²SCAN+rVV10 relaxation of the stack in our DFT code, 15 runs (153 atoms): 112 to 202 s each on 16 vCPUs (AMD EPYC).", "r²SCAN+rVV10 relaxation of the stack in our DFT code, with no result as it stopped with an error, 2 runs: 18 s each on 16 vCPUs (AMD EPYC)."]}